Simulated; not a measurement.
{"formula": "Mg14ZnVO16", "space_group": "P4/mmm", "property": "refractive index and optical absorption", "method": {"name": "r²SCAN+U by independent particles, moved to HSE06's gap, without excitons, local fields, phonons or spin–orbit coupling", "program": "dft", "known_error": "We have no test on magnets, and in our tests on 54 other crystals with direct gaps over 1.2 eV, it missed the refractive index measured below the gap by 3% on average."}, "notes": ["In a magnet one shift for all transitions is crude, and those within an ion's own shell, which colour many such crystals, are missing.", "The onsets share the error of HSE06's gap. In our tests on seven magnetic oxides of Ti or V, HSE06's gap was 0.9 to 2.2 eV wider than the measured one.", "The remaining notes are on the crystal's structure and ground state.", "In our tests on oxides, the gap in r²SCAN with a U missed measured ones by 0.5 eV on average, and was about as often too wide as too narrow.", "r²SCAN+U can choose the wrong magnetic order, or give one to a crystal that really has none."], "caution": "Some of these results are doubtful; see the notes after them.", "values": {"refractive_index_at_long_wavelengths": 1.75, "electronic_permittivity": 3.06, "refractive_index_at_589_nm": 1.77, "refractive_index_at_589_nm_by_polarisation": {"across c": 1.77, "along c": 1.78}, "birefringence_at_long_wavelengths": 0.012, "birefringence_at_589_nm": 0.015, "abbe_number": 54, "onset_of_direct_absorption_at_1_per_μm_eV": 5.12, "onset_above_band_gap_eV": 2.23, "onset_of_direct_absorption_at_10_per_μm_eV": 5.19, "direct_absorption_at_589_nm_per_μm": 0, "efficiency_of_an_ideal_solar_cell_0.5_μm_thick_by_direct_absorption_percent": 0.2}, "structure": {"cell": {"a": 8.436, "c": 4.22}, "sites": [["Mg", "2e", 0, 0.5, 0.5], ["Mg", "4k", 0.2494, 0.2494, 0.5], ["Mg", "4l", 0.2499, 0, 0], ["Mg", "4n", 0.249, 0.5, 0], ["Zn", "1b", 0, 0, 0.5], ["V", "1d", 0.5, 0.5, 0.5], ["O", "1a", 0, 0, 0], ["O", "1c", 0.5, 0.5, 0], ["O", "2f", 0, 0.5, 0], ["O", "4j", 0.2499, 0.2499, 0], ["O", "4m", 0.2525, 0, 0.5], ["O", "4o", 0.2454, 0.5, 0.5]], "relaxed_in": "r²SCAN+U (U = 1 eV on V)", "starting_structure": "a calculated one from the Materials Project"}, "ground_state": {"method": "r²SCAN+U", "program": "dft", "energy_above_hull_meV_per_atom": 25, "magnetic_order": "antiferromagnetic"}, "notes_on_the_results": {"notes": ["Every transition is moved up by 0.74 eV, which makes the least direct gap 2.94 eV, as in HSE06. The band gap in HSE06 is 2.89 eV, and without phonons nothing is absorbed between the two. The calculated cell, of 64 atoms, is nearly 32 copies of a smaller one, whose bands it folds together, so the least direct gap here may be an indirect gap of that smaller cell.", "The transition across r²SCAN+U's least direct gap is forbidden or nearly so: its Kane energy 2|p|²/m is under 0.01 eV. No transition at that point up to 3.0 eV higher has a mean Kane energy of 1 eV.", "Direct absorption that is under 1 per μm, but can still matter in a thick piece, begins at the least direct gap of 2.94 eV.", "Some polarisation reaches 1 per μm at 5.10 eV, but from 5.40 to 6.02 eV none does, and only at 6.03 eV do they all. By axis, it is first reached at 6.03 eV across c and 5.10 eV along c. In between, the strongest absorption falls back to 0.39 per μm, at 5.76 eV.", "Up to 10 eV, the mean ε₂, smoothed by 0.1 eV, has a peak of 0.55 at 5.2 eV.", "Sunlight (AM1.5G) offers 2.5 mA/cm² above the band gap of 2.89 eV, of which a film 500 nm thick on a mirror, with no reflection at its front, absorbs 0.1. With only the radiative loss of a perfect absorber with that gap, a film's efficiency would be 0.2%.", "A weaker band lies below the main absorption, and the onset at 1 per μm may be either's."]}, "run_times": {"this_property": ["HSE06 single point with band energies (64 atoms, 6 k-points, bands at 4 k-points, spin-polarised): 46 s on 32 vCPUs (AMD EPYC).", "r²SCAN+U single point with independent-particle optics (64 atoms, 90 k-points, 420 bands, k·p interpolation between the k-points, spin-polarised): 4.7 min on 16 vCPUs (AMD EPYC).", "r²SCAN+U single point with independent-particle optics (64 atoms, 90 k-points, 1 k-point for the optics, 92 empty bands, spin-polarised): 76 s on 16 vCPUs (AMD EPYC).", "Together these used 2.0 vCPU-hours."]}}